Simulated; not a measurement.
{"formula": "Tl2ReCl5F", "space_group": "I4mm", "property": "magnetic ground state among collinear orders", "method": {"name": "r²SCAN+rVV10", "program": "dft", "known_error": "On insulators without a U in our tests, it told rightly whether a magnet has a net moment or is an antiferromagnet in 124 of 135, missed measured ordered moments by 0.4 μB on average, and gave an order to 9 of 22 that really have none. Its competing phases and elements may have used any of our builds. Put on one zero, their energies agreed within 0.13 meV per atom in nine of ten, but about one magnetic run in fifty ended in another state."}, "notes": ["The moments are spins alone, and a site's is that within a sphere whose radius is about 0.4 of its atom's shortest bond. That holds only a third to three quarters of a 4d or 5d ion's spin.", "A label such as Cl1 counts that element's sites, in the structure's order.", "The values with spin–orbit coupling rest on a further run, with no atom moved and the spins started along c. All the others leave it out.", "Without a U, the gap in r²SCAN+rVV10 of a compound with moments on an open d shell can be several times too narrow.", "With spin–orbit coupling a gap in r²SCAN+rVV10 is usually too narrow, so it needn't be nearer the real one than the gap without.", "The magnetic orders were compared without spin–orbit coupling, which is strong on Re, and can change which is lowest."], "caution": "Some of these results are doubtful; see the notes after them.", "structure": {"cell": {"a": 6.859, "c": 9.48}, "sites": [["Tl", "4b", 0, 0.5, 0], ["Re", "2a", 0, 0, 0.2486], ["Cl", "2a", 0, 0, 0.4957], ["Cl", "8c", 0.243, 0.243, 0.2472], ["F", "2a", 0, 0, 0.0429]], "relaxed_in": "r²SCAN+rVV10", "starting_structure": "a calculated one from the Alexandria database"}, "values": {"magnetic_order": "antiferromagnetic", "kind_of_order_is_decided_in_this_method": true, "net_moment_μB_per_formula_unit": 0.0, "site_moments_μB": {"Re": [1.32, -1.32], "Cl1": [0.06, -0.06], "Cl2": [0.04, -0.04], "F": [0.1, -0.1]}, "with_spin_orbit": {"sizes_of_spin_moments_μB": {"Re": 1.29}}, "without_it_on_the_same_k_points": {"sizes_of_spin_moments_μB": {"Re": 1.32}}, "list_of_orders": [{"order": "the ground state's order (spins opposed in half of the Re–Re pairs at 6.78 Å and all at 6.87 Å)", "energy_meV_per_magnetic_atom": -14.1}, {"order": "spins opposed in all of the Re–Re pairs at 6.78 Å and none at 6.87 Å", "energy_meV_per_magnetic_atom": -11.5}, {"order": "spins opposed in half of the Re–Re pairs at 6.78 Å and half at 6.87 Å", "energy_meV_per_magnetic_atom": -10.0}, {"order": "parallel spins", "energy_meV_per_magnetic_atom": 0}]}, "ground_state": {"method": "r²SCAN+rVV10", "program": "dft", "energy_above_hull_meV_per_atom": 20}, "notes_on_the_results": {"notes": ["By their coarse meshes of k-points, the list's energies can be several meV off.", "Spins are opposed in half of the Re–Re pairs at 6.78 Å and in all at 6.86 Å. The spins form alternating (110) layers, 4.9 Å apart. With its spins parallel, the net moment is 3.00 μB per formula unit, which counts the spin outside the spheres too.", "This is the lowest state found from five collinear starts. The list's distances and energies, per Re, are from rougher runs with fewer k-points, on the structure relaxed from parallel spins. With the two compared states relaxed and with the full k-points, this state lies 14.2 meV per Re below parallel spins. The list leaves out the state without moments, which lies at +1325."]}}